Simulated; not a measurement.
{"material": "amorphous SiO₂/largely crystalline HfO₂ with an oxide layer of 75% Sr and 25% Nb", "family": "dipole layers between amorphous silica and largely crystalline hafnia", "design": {"dopant": "Nb", "codopant": "Sr", "share": 75}, "added_cations_1e14_per_cm2": {"Nb": 1.81, "Sr": 5.44}, "method": "Learned potentials made this structure. NEP89 quenched the two films, and PET-MAD relaxed them, and then, with every mass set to 25 u, melted the middle of the stack at 5000 K, held it at 3200 K for 4.5 ps, cooled it to 1400 K in 9 ps and then to 100 K, and relaxed it. r²SCAN at 500 eV (PAW, Γ point, dipole correction) then relaxed it for up to 12 steps, towards 0.12 eV/Å. Atoms tagged 0 stayed where the potentials put them, and those tagged 2 moved as one body. The undoped stacks' and crystalline oxides' values were calculated beforehand in the DFT code, with the same PAW files. A threshold shift is the vacuum step of a blank, which is the same stack with a layer of HfO₂, less this stack's.", "check_against_measurements": "This method missed its check: for six elements, differences between mean shifts were 0.32 V off, where 0.25 was allowed and predicting no change gives 0.44. That supports a large change's direction, and not its size. The other quantities are unchecked. No measured shift was compared for Nb. Measured with Sr alone, in other stacks: the most negative of five caps of unknown dose (Kirsch et al., Applied Physics Letters, 2008), whose shifts were 0.25 to 0.6 V in size (Sivasubramani et al., VLSI Symposium 2007).", "limits": "There is no silicon channel, gate metal or fixed charge, and the layer was put at the interface by hand. The potentials have no explicit long-range electrostatics. PET-MAD's energies favour large dipoles more than r²SCAN's do, so it probably exaggerates differences between layers. The slab's free faces can set its gap. The melt's height is fixed by an assumed volume for each oxide, which the added thickness mostly repeats.", "note": "This is one small glass. Its step scatters from glass to glass by 0.6 to 1.2 V, depending on the layer, so only the mean of many is a prediction. A state's shares are as the DFT code divides it among the atoms, and another division would give other shares.", "zero_of_the_shifts": "The blank only adds HfO₂ to HfO₂, which should shift nothing, yet its vacuum step lies 0.26 ± 0.05 V from that of the stack with no layer, for an unknown cause. So the zero of these shifts is unsure by about that much, and those from the blank were mostly more negative than the measured ones.", "threshold_shift_of_all_cells_V": {"mean": -0.974, "standard_error": 0.083, "cells": 128, "mean_from_the_stack_with_no_layer": -0.709}, "r2SCAN": {"vacuum_step_hafnia_less_silica_eV": -1.014, "slab_gap_eV": 4.022, "highest_filled_state_shares": {"O": 0.94, "Si": 0.01, "Hf": 0.05, "Sr": 0.0, "Nb": 0.0}, "lowest_empty_state_shares": {"O": 0.33, "Si": 0.01, "Hf": 0.04, "Sr": 0.02, "Nb": 0.6}, "threshold_shift_V": -0.088, "largest_force_left_eV_per_angstrom": 0.1, "dopants": {"Nb": {"effective_coordination_number": 4.92, "oxygen_bond_angstrom": 1.935, "share_of_its_oxygens_on_Si": 0.09, "share_of_its_oxygens_on_Hf": 0.73}, "Sr": {"effective_coordination_number": 5.44, "oxygen_bond_angstrom": 2.593, "share_of_its_oxygens_on_Si": 0.48, "share_of_its_oxygens_on_Hf": 0.52}}, "Si_O_Si_bridges": 43, "oxygens_on_one_Si": 10, "O_O_bonds": 0}, "structure_from_the_learned_potentials": {"cell_angstrom": [10.5, 10.5, 29.0], "elements": "O Si O Si O O Si Si O Si O Si O O O O Si O O O O Si Si O O O Si O O O O O Si O O O O Si O O O O Si O O Si Si Si O O O Si O O Si O O O O O O Si Si O O O O O Si Si Si Si O O O O O Hf O Hf O Hf O O O O Hf O O O Hf O O O Hf Hf O O O O O Hf O O O Hf O O O O O Hf Hf Hf Hf Hf Hf O O Hf O O O O Hf Hf O Hf O O Hf O Hf O O O O Hf Hf Hf O O O O O O Sr Nb O O O Nb O Sr Sr Sr O Sr Sr O O O O", "tags": "1100011110000011101010000110011010101000100101000000110010011111111111001212111211112212122112111112212212221221121221222122121222221111221212111111111111111111111", "positions_angstrom": [[1.996, 7.412, 12.695], [6.654, 1.136, 10.408], [5.775, 4.204, 5.383], [0.482, 7.724, 6.026], [7.397, 4.171, 7.393], [3.167, 4.003, 9.809], [4.788, 9.474, 11.286], [0.622, 7.643, 11.828], [7.817, 3.272, 16.892], [7.151, 4.893, 5.946], [1.87, 5.605, 8.262], [2.647, 4.184, 8.272], [4.549, 8.046, 6.284], [10.038, 4.964, 7.258], [6.66, 2.451, 9.433], [6.258, 5.874, 10.916], [6.162, 6.966, 9.765], [0.224, 9.252, 5.482], [7.669, 7.655, 9.522], [6.677, 8.81, 7.397], [5.274, 0.6, 11.062], [1.114, 0.074, 5.935], [10.056, 5.0, 5.627], [2.691, 8.866, 8.188], [0.391, 0.531, 7.303], [1.372, 5.072, 11.122], [2.906, 5.323, 10.722], [0.072, 7.45, 7.602], [1.223, 1.496, 5.153], [9.928, 5.639, 9.591], [8.311, 9.984, 13.586], [8.544, 4.627, 5.122], [2.621, 8.266, 9.748], [0.797, 4.043, 5.146], [3.614, 5.211, 12.184], [3.434, 2.932, 5.438], [7.145, 10.346, 9.628], [5.918, 7.465, 6.915], [4.088, 4.281, 7.537], [10.306, 6.548, 5.144], [3.955, 6.522, 14.381], [8.363, 1.619, 7.488], [0.286, 5.98, 8.282], [9.662, 3.572, 11.282], [2.669, 10.062, 5.988], [8.329, 3.807, 15.378], [9.507, 0.617, 8.11], [7.537, 9.067, 8.743], [5.611, 6.534, 8.208], [2.092, 7.518, 5.974], [8.942, 9.605, 8.215], [4.738, 3.371, 6.34], [7.76, 1.704, 11.488], [9.727, 1.344, 9.628], [7.131, 2.637, 7.878], [1.788, 3.089, 7.4], [9.978, 6.387, 12.002], [5.706, 2.26, 7.111], [6.842, 6.506, 5.978], [7.258, 4.664, 14.512], [3.22, 9.402, 10.746], [9.365, 1.931, 11.117], [2.807, 6.079, 13.402], [5.426, 8.395, 10.202], [3.289, 6.766, 10.062], [1.079, 7.957, 10.278], [5.055, 9.084, 12.791], [0.338, 10.203, 14.437], [9.824, 10.235, 13.153], [10.282, 5.061, 11.039], [1.808, 2.898, 5.762], [3.081, 8.616, 6.622], [2.054, 2.816, 19.889], [2.023, 9.068, 23.874], [5.549, 2.759, 19.547], [5.523, 9.066, 23.87], [5.541, 5.997, 20.174], [0.287, 6.876, 19.699], [0.208, 8.346, 18.047], [3.774, 2.669, 23.436], [1.821, 4.205, 16.316], [3.774, 1.761, 19.735], [7.295, 0.461, 18.173], [3.596, 5.498, 18.171], [3.776, 4.138, 22.045], [7.276, 4.137, 22.054], [9.111, 4.335, 18.175], [2.032, 6.625, 23.818], [1.957, 8.006, 19.899], [0.273, 4.141, 22.057], [7.273, 2.664, 23.44], [0.345, 5.616, 18.073], [5.514, 0.177, 20.172], [9.023, 6.624, 23.825], [3.655, 6.712, 19.705], [0.207, 1.764, 19.738], [3.521, 2.748, 17.721], [5.216, 10.197, 16.333], [1.953, 5.482, 20.187], [2.027, 3.817, 23.866], [7.278, 1.412, 21.854], [5.524, 9.688, 18.324], [3.782, 6.667, 21.86], [0.266, 1.415, 21.859], [8.99, 2.512, 14.696], [5.526, 5.256, 22.342], [0.271, 9.387, 22.06], [7.276, 6.665, 21.863], [9.095, 8.011, 19.969], [3.772, 9.386, 22.053], [9.022, 3.816, 23.874], [0.775, 5.759, 15.679], [2.035, 4.209, 18.303], [3.775, 7.918, 23.446], [2.01, 9.563, 18.569], [0.273, 7.92, 23.453], [9.024, 5.257, 22.35], [2.08, 0.292, 20.22], [5.525, 1.373, 23.806], [7.274, 7.917, 23.45], [3.772, 1.412, 21.854], [8.949, 0.323, 20.252], [7.276, 9.384, 22.055], [5.525, 6.622, 23.819], [8.969, 9.545, 18.615], [0.272, 2.669, 23.444], [0.228, 0.288, 18.461], [5.524, 0.0, 22.337], [0.276, 6.667, 21.868], [9.022, 9.068, 23.878], [2.022, 0.004, 22.343], [5.521, 3.815, 23.866], [7.417, 6.72, 19.719], [4.057, 8.344, 18.557], [3.034, 1.302, 14.969], [9.116, 5.46, 20.146], [2.022, 1.377, 23.81], [9.022, 0.004, 22.343], [7.19, 1.67, 19.785], [2.027, 5.257, 22.344], [8.814, 2.84, 19.616], [9.02, 1.374, 23.817], [9.505, 4.786, 16.003], [7.516, 5.605, 18.108], [7.027, 8.386, 18.595], [9.081, 9.626, 16.56], [0.742, 1.996, 15.666], [0.25, 8.847, 15.958], [1.7, 7.47, 16.034], [9.919, 7.438, 14.971], [10.206, 8.882, 12.278], [4.133, 1.415, 16.362], [1.834, 9.922, 16.553], [8.002, 7.596, 13.328], [3.582, 8.893, 14.712], [5.551, 4.468, 17.122], [3.728, 0.382, 18.243], [5.932, 4.216, 12.564], [7.475, 0.764, 15.558], [1.531, 5.246, 13.921], [0.266, 2.981, 18.069], [10.158, 1.064, 12.239], [5.506, 2.4, 15.712]]}, "structure_after_r2SCAN": {"cell_angstrom": [10.5, 10.5, 29.0], "elements": "O Si O Si O O Si Si O Si O Si O O O O Si O O O O Si Si O O O Si O O O O O Si O O O O Si O O O O Si O O Si Si Si O O O Si O O Si O O O O O O Si Si O O O O O Si Si Si Si O O O O O Hf O Hf O Hf O O O O Hf O O O Hf O O O Hf Hf O O O O O Hf O O O Hf O O O O O Hf Hf Hf Hf Hf Hf O O Hf O O O O Hf Hf O Hf O O Hf O Hf O O O O Hf Hf Hf O O O O O O Sr Nb O O O Nb O Sr Sr Sr O Sr Sr O O O O", "tags": "1100011110000011101010000110011010101000100101000000110010011111111111001212111211112212122112111112212212221221121221222122121222221111221212111111111111111111111", "positions_angstrom": [[1.945, 7.51, 12.635], [6.606, 1.135, 10.383], [5.775, 4.204, 5.383], [0.482, 7.724, 6.026], [7.397, 4.171, 7.393], [3.171, 4.024, 9.816], [4.72, 9.493, 11.321], [0.573, 7.704, 11.747], [7.219, 3.779, 16.728], [7.151, 4.893, 5.946], [1.87, 5.605, 8.262], [2.647, 4.184, 8.272], [4.549, 8.046, 6.284], [10.038, 4.964, 7.258], [6.611, 2.449, 9.407], [6.224, 5.892, 10.94], [6.127, 6.974, 9.782], [0.224, 9.252, 5.482], [7.636, 7.668, 9.544], [6.677, 8.81, 7.397], [5.241, 0.6, 11.069], [1.114, 0.074, 5.935], [10.056, 5.0, 5.627], [2.691, 8.866, 8.188], [0.391, 0.531, 7.303], [1.325, 5.086, 11.041], [2.874, 5.351, 10.717], [0.072, 7.45, 7.602], [1.223, 1.496, 5.153], [9.874, 5.674, 9.558], [8.068, 9.951, 13.141], [8.544, 4.627, 5.122], [2.606, 8.266, 9.732], [0.797, 4.043, 5.146], [3.528, 5.295, 12.209], [3.434, 2.932, 5.438], [7.112, 10.352, 9.604], [5.918, 7.465, 6.915], [4.088, 4.281, 7.537], [10.306, 6.548, 5.144], [3.722, 6.557, 14.496], [8.363, 1.619, 7.488], [0.286, 5.98, 8.282], [9.582, 3.643, 11.239], [2.669, 10.062, 5.988], [7.796, 4.091, 15.209], [9.507, 0.617, 8.11], [7.537, 9.067, 8.743], [5.611, 6.534, 8.208], [2.092, 7.518, 5.974], [8.942, 9.605, 8.215], [4.738, 3.371, 6.34], [7.692, 1.763, 11.442], [9.7, 1.389, 9.599], [7.131, 2.637, 7.878], [1.788, 3.089, 7.4], [9.935, 6.457, 11.944], [5.706, 2.26, 7.111], [6.842, 6.506, 5.978], [6.907, 5.141, 14.327], [3.18, 9.421, 10.719], [9.286, 2.016, 11.056], [2.663, 6.151, 13.389], [5.413, 8.394, 10.296], [3.292, 6.781, 10.048], [1.06, 7.928, 10.194], [4.899, 9.163, 12.859], [-0.032, 10.359, 14.302], [9.615, 10.263, 12.926], [10.236, 5.116, 11.011], [1.808, 2.898, 5.762], [3.081, 8.616, 6.622], [1.7, 3.314, 19.555], [1.586, 9.622, 23.552], [5.164, 3.301, 19.427], [5.086, 9.62, 23.548], [5.102, 6.542, 19.848], [-0.155, 7.36, 19.381], [-0.212, 8.802, 17.794], [3.337, 3.222, 23.114], [1.404, 4.47, 16.099], [3.432, 2.303, 19.426], [6.859, 0.963, 17.838], [3.149, 6.065, 17.826], [3.339, 4.692, 21.723], [6.839, 4.691, 21.732], [8.646, 4.815, 17.918], [1.595, 7.179, 23.497], [1.523, 8.514, 19.606], [-0.164, 4.695, 21.736], [6.836, 3.218, 23.119], [-0.086, 6.082, 17.726], [5.059, 0.711, 19.841], [8.586, 7.178, 23.504], [3.227, 7.243, 19.379], [-0.182, 2.208, 19.419], [3.372, 3.352, 17.417], [4.766, 10.726, 16.008], [1.523, 6.003, 19.864], [1.59, 4.371, 23.544], [6.841, 1.966, 21.533], [5.083, 10.256, 18.006], [3.345, 7.22, 21.538], [-0.171, 1.969, 21.538], [8.24, 2.739, 14.463], [5.089, 5.809, 22.02], [-0.166, 9.94, 21.738], [6.84, 7.218, 21.542], [8.642, 8.526, 19.626], [3.335, 9.94, 21.732], [8.585, 4.369, 23.552], [0.352, 5.976, 15.391], [1.653, 4.699, 18.035], [3.338, 8.471, 23.125], [1.615, 10.046, 18.282], [-0.164, 8.474, 23.132], [8.587, 5.81, 22.028], [1.569, 0.822, 19.898], [5.088, 1.926, 23.484], [6.837, 8.47, 23.128], [3.336, 1.965, 21.532], [8.557, 0.838, 19.905], [6.839, 9.938, 21.734], [5.088, 7.176, 23.498], [8.5, 10.044, 18.27], [-0.165, 3.222, 23.122], [-0.204, 0.812, 18.005], [5.088, 0.554, 22.015], [-0.161, 7.221, 21.546], [8.585, 9.622, 23.556], [1.585, 0.558, 22.021], [5.084, 4.368, 23.545], [6.967, 7.243, 19.368], [3.612, 8.891, 18.236], [2.404, 1.812, 14.914], [8.676, 5.982, 19.814], [1.585, 1.93, 23.489], [8.585, 0.558, 22.022], [6.788, 2.203, 19.46], [1.59, 5.811, 22.022], [8.387, 3.363, 19.364], [8.583, 1.927, 23.495], [9.161, 4.867, 15.714], [7.138, 6.202, 17.719], [6.538, 8.916, 18.29], [8.605, 9.925, 16.234], [0.104, 2.254, 15.615], [-0.165, 9.046, 15.776], [1.3, 7.678, 15.728], [9.477, 7.618, 14.805], [10.225, 9.0, 12.092], [3.763, 2.018, 16.01], [1.468, 10.098, 16.275], [7.638, 7.504, 13.073], [3.201, 9.033, 14.708], [5.036, 5.235, 16.443], [3.261, 0.946, 17.903], [5.754, 4.096, 12.538], [6.953, 0.768, 14.911], [1.305, 5.374, 13.743], [-0.167, 3.492, 17.868], [10.054, 1.16, 12.178], [5.018, 2.901, 14.978]]}, "run_times": ["melt and quench of 2 cells with the learned potential PET-MAD, 64 runs (163 atoms): 3,030 to 8,620 s each on 4 vCPUs (AMD EPYC, Intel Xeon).", "r²SCAN relaxation, 128 runs (163 atoms): 146 to 1,236 s each on 16 vCPUs (AMD EPYC, Intel Xeon).", "HSE06 single point, 4 runs (163 atoms): 432 to 804 s each on 16 vCPUs (AMD EPYC)."]}